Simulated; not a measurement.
{"series": "Guests making the same hops into vacancies of amorphous Ta₄₀W₃₅Si₂₅, in which only the guest changes", "guest": "Mg", "host": "amorphous Ta₄₀W₃₅Si₂₅", "what": "One Mg atom on a site of Ta or W, hopping into a vacancy of that site's element beside it. A real glass needn't diffuse by vacancies, which can close up, above all when it's warm.", "method": "Plane-wave PAW DFT in our DFT code, in neutral cells at the host's own lattice, with a Gaussian smearing of 0.1 eV and no vibrational terms. r²SCAN relaxed the atoms to about 0.025 eV/Å, and ran climbing-image elastic bands to 0.06, at the one k-point (¼, ¼, ¼) and without the program's default test that a top has only one unstable direction. Its energies are single points with a search for lower electronic states, on a shifted 2×2×2 mesh, with a smooth cutoff centred on 510 eV, and are extrapolated to no smearing. PBEsol and RPBE have the same structures, scaled to the host's volume in that functional, with no relaxation or search of their own, so a very low barrier can come out negative. They start from r²SCAN's state, or for a foreign guest from V to Ni afresh, with a moment on it.", "search": "The learned potential PET-MAD-S 1.6 tried 24 random vacancies, each with up to three of its nearest like atoms. 22 stayed open at both ends of a hop with a barrier, and each took its easiest such hop. r²SCAN ran 12 of them for the host's own atom, and these are among those that it confirmed. So they aren't a fair sample of all its sites, and probably favour that atom over a guest. A guest starts from that atom's band. The potential also relaxed three bowed paths for it, and r²SCAN ran the lowest that went another way, if that was about as low. Other neighbours' hops, and the vacancy's way back round the guest, weren't tried.", "definitions": "The substitution energy is that of exchanging a host atom for the guest, with both elements as reservoirs. It and the binding count from any lower state to which the host relaxed once its atom was put back (host_settled_by_eV). A vacancy's formation energy is against its own element too. The binding is positive where the guest makes the vacancy cheaper to form. The barrier is the path's top over its start. The activation over the host's own atom is the guest's barrier, less that atom's on the same hop and less the binding. An element's reference is its crystal, relaxed in each functional: hexagonal close-packed Mg; body-centred cubic Ta; body-centred cubic W. A rate is (kT/h) exp(−barrier/kT), with that prefactor assumed, for a guest that is already at the start. It ignores the hop back, and so is no rate of diffusion. Neighbours lie within 0.45 Å of the sum of the two covalent radii. Charges and volumes are Bader's, and are null where the program warned of unstable basins at or beside the guest, and for Be, whose charges proved erratic. Moments are Hirshfeld's, and in a host that is otherwise no magnet a small one on the cell alone may be an artefact. atoms_near lists those within 3.6 Å of the guest, by their x, y and z from it in Å. band is at the one k-point, and gives each image's distance of the guest from its start in Å, and its energy in eV. Of the other bands, an unfinished one was usually stopped as too high, so its top is no saddle, and one to no well ends under 0.05 eV below its top. band's_warnings are the program's own codes. estimated_change_at_a_relaxed_volume_eV comes from the pressures and the bulk modulus, and isn't included in any value.", "lab_check": "This sort of host hasn't been checked. In metallic glasses, changes between guests in the main method's mean activation over the host's own atom missed those in measured activation energies of diffusion by 105% of their size.", "known_errors": "Sites differ, and one guest's barriers in one host scatter by a median 60% of their mean. A missed path leaves a barrier too high. Twice as many bowed paths from another seed moved 48 barriers by a mean of 0.000 eV (0.0% of their mean size). Going from the one k-point to the mesh moved 1309 barriers of voids and vacancies by a mean of 0.05 eV (5% of their mean size), and a 3×3×3 mesh then moved 16 voids' barriers by a mean of 0.02 eV (1% of their mean size). VASP's r²SCAN, on the same structures, differed from 23 barriers by a mean of 0.005 eV (0.5% of their mean size). The test of a top's order left 13 voids' barriers unchanged, 12 of them in metallic glasses. Three more, in trial cells of nitrides, gave no comparison, as the repeat found a lower start. No larger cell was tried.", "the_host": {"cells": "3 periodic cells with no surface, chosen from four or five for a low energy and no strong Bragg peak, though so small a cell can be partly ordered or demixed. Learned potentials quenched them from the melt (NEP89, under 1 GPa, at about 4 and 60 K/ps). The learned PET-MAD-S 1.6 annealed each briefly and kept whichever of 570 or more local disturbances, swaps of unlike atoms among them, lowered it, and r²SCAN relaxed it to about zero stress. Such a glass can still settle further, and a deposited film can be more porous, less pure or crystalline.", "atoms_in_a_cell": {"Si": 25, "Ta": 40, "W": 35}, "in_r²SCAN_without_spin": {"density_g_cm3": 14.7, "one_cell's_rough_bulk_modulus_GPa": 240, "states_at_the_Fermi_level_per_eV_and_atom": 0.52, "mean_Bader_charges_e": {"Si": -0.92, "Ta": 0.78, "W": -0.23}}}, "over_the_hops": {"on_Ta_sites": {"substitution_energy_eV": {"count": 2, "mean": {"r²SCAN": 1.2, "PBEsol": 1.17, "RPBE": 1.11}, "r²SCAN's_range": [1.04, 1.35], "r²SCAN's_standard_error": 0.16, "methods'_agreement_beyond_0.05_eV": {"on_each_member's_sign": {"agree": 2, "disagree": 0}, "on_each_pair's_order": {"agree": 1, "disagree": 0}}}, "binding_to_the_vacancy_eV": {"count": 1, "mean": {"r²SCAN": 0.33, "PBEsol": 0.3, "RPBE": 0.29}, "methods'_agreement_beyond_0.05_eV": {"on_each_member's_sign": {"agree": 1, "disagree": 0}}}, "barrier_eV": {"count": 1, "mean": {"r²SCAN": 0.16, "PBEsol": 0.16, "RPBE": 0.15}, "methods'_agreement_beyond_0.05_eV": {"on_each_member's_sign": {"agree": 1, "disagree": 0}}}, "activation_over_the_host's_own_atom_eV": {"count": 1, "mean": {"r²SCAN": -1.58, "PBEsol": -1.48, "RPBE": -1.39}, "methods'_agreement_beyond_0.05_eV": {"on_each_member's_sign": {"agree": 1, "disagree": 0}}}}, "on_W_sites": {"substitution_energy_eV": {"count": 2, "mean": {"r²SCAN": 0.78, "PBEsol": 0.86, "RPBE": 0.79}, "r²SCAN's_range": [0.7, 0.86], "r²SCAN's_standard_error": 0.08, "methods'_agreement_beyond_0.05_eV": {"on_each_member's_sign": {"agree": 2, "disagree": 0}, "on_each_pair's_order": {"agree": 1, "disagree": 0}}}, "binding_to_the_vacancy_eV": {"count": 1, "mean": {"r²SCAN": -0.1, "PBEsol": -0.07, "RPBE": -0.09}, "methods'_agreement_beyond_0.05_eV": {"on_each_member's_sign": {"agree": 1, "disagree": 0}}}, "barrier_eV": {"count": 1, "mean": {"PBEsol": 1.49, "RPBE": 1.39}, "methods'_agreement_beyond_0.05_eV": {"on_each_member's_sign": {"agree": 1, "disagree": 0}}}, "activation_over_the_host's_own_atom_eV": {"count": 1, "mean": {"PBEsol": -1.18, "RPBE": -1.11}, "methods'_agreement_beyond_0.05_eV": {"on_each_member's_sign": {"agree": 1, "disagree": 0}}}}}, "hops": [{"hop": 1, "cell": 1, "between_sites_of": "Ta", "no_barrier": "The guest hardly rests at its start, as its path rises by under 0.05 eV, on the band or in the single points.", "no_binding": "The pair falls from its start with hardly any barrier, so that is no resting place.", "substitution_energy_eV": {"r²SCAN": 1.04, "PBEsol": 1.03, "RPBE": 0.99}, "barrier_of_the_host's_own_atom_eV": {"r²SCAN": 0.47, "PBEsol": 0.41, "RPBE": 0.42}, "vacancy's_formation_energy_with_no_guest_eV": {"r²SCAN": 3.08, "PBEsol": 3.1, "RPBE": 2.87}, "in_r²SCAN": {"with_no_vacancy": {"distance_from_the_site_Å": 0.2, "neighbours": {"Si": {"count": 3, "shortest_Å": 2.5, "mean_Å": 2.68}, "Ta": {"count": 5, "shortest_Å": 2.87, "mean_Å": 2.97}, "W": {"count": 4, "shortest_Å": 2.82, "mean_Å": 3.01}}, "charge_e": 1.58, "volume_Å³": 5.1, "moment_μB": 0.0}, "at_the_start": {"neighbours": {"Si": {"count": 3, "shortest_Å": 2.62, "mean_Å": 2.67}, "Ta": {"count": 4, "shortest_Å": 2.86, "mean_Å": 3.06}, "W": {"count": 3, "shortest_Å": 2.8, "mean_Å": 2.91}}, "charge_e": 1.57, "volume_Å³": 5.7, "moment_μB": 0.0}}}, {"hop": 2, "cell": 1, "between_sites_of": "W", "no_barrier": "From both sites the guest relaxed to within 1 Å of one place, so it makes no hop between them.", "no_binding": "The guest's places with and without the vacancy are 2.2 Å apart, so the difference between two sites would count as binding.", "doubts": ["At the start, the guest lies over 1 Å from its place in the hop of the host's own atom."], "substitution_energy_eV": {"r²SCAN": 0.86, "PBEsol": 0.91, "RPBE": 0.85}, "barrier_of_the_host's_own_atom_eV": {"r²SCAN": 0.33, "PBEsol": 0.24, "RPBE": 0.26}, "vacancy's_formation_energy_with_no_guest_eV": {"r²SCAN": 2.27, "PBEsol": 2.39, "RPBE": 2.11}, "in_r²SCAN": {"with_no_vacancy": {"distance_from_the_site_Å": 0.1, "neighbours": {"Si": {"count": 3, "shortest_Å": 2.4, "mean_Å": 2.61}, "Ta": {"count": 6, "shortest_Å": 2.7, "mean_Å": 3.05}, "W": {"count": 4, "shortest_Å": 2.75, "mean_Å": 3.08}}, "charge_e": 1.57, "volume_Å³": 5.1, "moment_μB": 0.0}, "at_the_start": {"neighbours": {"Si": {"count": 1, "shortest_Å": 2.87, "mean_Å": 2.87}, "Ta": {"count": 6, "shortest_Å": 2.85, "mean_Å": 3.06}, "W": {"count": 3, "shortest_Å": 2.83, "mean_Å": 2.86}}, "charge_e": 1.55, "volume_Å³": 5.7, "moment_μB": 0.0, "atoms_near": "W 2.01 1.87 0.71; Ta -0.28 1.59 2.34; W 1.85 -0.15 -2.18; W -1.21 -0.99 2.40; Si -0.85 -2.72 0.35; Ta -0.98 -0.80 -2.58; Si -2.24 1.45 -1.45; Ta -2.78 -1.20 -0.26; Ta 1.99 -0.39 2.39; Ta 1.75 -2.58 -0.36; Ta 0.23 2.36 -2.34; Si -0.09 3.35 0.18"}}}, {"hop": 3, "cell": 2, "between_sites_of": "W", "barrier_eV": {"PBEsol": 1.49, "RPBE": 1.39}, "end_over_start_eV": {"r²SCAN": 0.75, "PBEsol": 0.8, "RPBE": 0.72}, "substitution_energy_eV": {"r²SCAN": 0.7, "PBEsol": 0.8, "RPBE": 0.73}, "binding_to_the_vacancy_eV": {"r²SCAN": -0.1, "PBEsol": -0.07, "RPBE": -0.09}, "activation_over_the_host's_own_atom_eV": {"PBEsol": -1.18, "RPBE": -1.11}, "barrier_of_the_host's_own_atom_eV": {"r²SCAN": 2.77, "PBEsol": 2.74, "RPBE": 2.59}, "vacancy's_formation_energy_with_no_guest_eV": {"r²SCAN": 1.08, "RPBE": 1.03}, "log10_of_the_hop's_rate_per_s": {"100 °C": {"r²SCAN": -7.8, "PBEsol": -7.2, "RPBE": -5.8, "spread": 2.0}, "400 °C": {"r²SCAN": 1.7, "PBEsol": 2.0, "RPBE": 2.8, "spread": 1.1}}, "in_r²SCAN": {"with_no_vacancy": {"distance_from_the_site_Å": 0.1, "neighbours": {"Si": {"count": 2, "shortest_Å": 2.64, "mean_Å": 2.74}, "Ta": {"count": 6, "shortest_Å": 2.71, "mean_Å": 2.94}, "W": {"count": 4, "shortest_Å": 2.67, "mean_Å": 2.85}}, "charge_e": 1.56, "volume_Å³": 5.0, "moment_μB": 0.0}, "at_the_start": {"neighbours": {"Si": {"count": 2, "shortest_Å": 2.56, "mean_Å": 2.68}, "Ta": {"count": 6, "shortest_Å": 2.76, "mean_Å": 2.93}, "W": {"count": 3, "shortest_Å": 2.64, "mean_Å": 2.78}}, "charge_e": 1.54, "volume_Å³": 5.1, "moment_μB": 0.0, "atoms_near": "Si -0.68 -2.46 -0.05; W 1.85 0.67 1.76; Ta -1.64 0.21 -2.21; Si 2.68 0.39 -0.68; W -1.96 1.99 0.22; Ta -2.51 -0.88 1.08; W -0.67 0.96 2.65; Ta 2.01 -2.07 0.38; Ta 0.49 2.57 -1.38; Ta 1.27 -0.08 -2.74; Ta 0.01 -1.85 2.43; Si 0.36 2.85 1.17"}, "at_the_top": {"neighbours": {"Si": {"count": 1, "shortest_Å": 2.42, "mean_Å": 2.42}, "Ta": {"count": 7, "shortest_Å": 2.64, "mean_Å": 3.06}, "W": {"count": 1, "shortest_Å": 3.2, "mean_Å": 3.2}}, "charge_e": 1.52, "volume_Å³": 5.9, "moment_μB": 0.0, "atoms_near": "Si -0.97 -1.59 1.55; Ta -1.85 1.58 -1.02; Ta 1.32 1.39 -1.85; Ta 2.01 -0.97 1.64; Si 2.52 1.55 0.42; Ta 0.24 -3.11 -0.51; W 2.09 -1.46 -1.93; Ta -2.97 -1.44 -0.19; Ta -2.52 0.36 2.19; Ta -0.51 0.25 -3.45; Si -1.65 -2.23 -2.23"}, "moving_most_across_the_top": "the guest", "at_the_end": {"neighbours": {"Si": {"count": 3, "shortest_Å": 2.53, "mean_Å": 2.66}, "Ta": {"count": 6, "shortest_Å": 2.75, "mean_Å": 2.9}, "W": {"count": 2, "shortest_Å": 2.72, "mean_Å": 2.93}}, "charge_e": 1.52, "volume_Å³": 5.2, "moment_μB": 0.0}, "jump_Å": 3.06, "neighbours_left_behind": 7, "other_atoms_that_moved_over_1_Å": [], "band": [[0.0, 0.0], [0.3, 0.22], [0.6, 0.67], [1.1, 1.34], [1.6, 1.61], [2.0, 1.52], [2.5, 1.22], [2.8, 0.99], [3.0, 0.81], [3.1, 0.7]], "moved_with_spin": false, "rise_in_the_cell's_pressure_from_start_to_top_GPa": 0.57, "estimated_change_at_a_relaxed_volume_eV": {"barrier": 0.02}}}, {"hop": 4, "cell": 3, "between_sites_of": "Ta", "barrier_eV": {"r²SCAN": 0.16, "PBEsol": 0.16, "RPBE": 0.15}, "end_over_start_eV": {"r²SCAN": -0.07, "PBEsol": -0.01, "RPBE": -0.06}, "substitution_energy_eV": {"r²SCAN": 1.35, "PBEsol": 1.31, "RPBE": 1.22}, "binding_to_the_vacancy_eV": {"r²SCAN": 0.33, "PBEsol": 0.3, "RPBE": 0.29}, "activation_over_the_host's_own_atom_eV": {"r²SCAN": -1.58, "PBEsol": -1.48, "RPBE": -1.39}, "barrier_of_the_host's_own_atom_eV": {"r²SCAN": 1.41, "PBEsol": 1.34, "RPBE": 1.25}, "vacancy's_formation_energy_with_no_guest_eV": {"r²SCAN": 2.66, "PBEsol": 2.61, "RPBE": 2.42}, "log10_of_the_hop's_rate_per_s": {"100 °C": {"r²SCAN": 10.7, "PBEsol": 10.7, "RPBE": 10.8, "spread": 0.1}, "400 °C": {"r²SCAN": 12.0, "PBEsol": 11.9, "RPBE": 12.0, "spread": 0.1}}, "in_r²SCAN": {"with_no_vacancy": {"distance_from_the_site_Å": 0.1, "neighbours": {"Si": {"count": 4, "shortest_Å": 2.61, "mean_Å": 2.66}, "Ta": {"count": 5, "shortest_Å": 2.72, "mean_Å": 3.09}, "W": {"count": 5, "shortest_Å": 2.85, "mean_Å": 3.0}}, "charge_e": 1.6, "volume_Å³": 4.9, "moment_μB": 0.0}, "at_the_start": {"neighbours": {"Si": {"count": 4, "shortest_Å": 2.6, "mean_Å": 2.67}, "Ta": {"count": 3, "shortest_Å": 2.78, "mean_Å": 3.11}, "W": {"count": 5, "shortest_Å": 2.82, "mean_Å": 3.07}}, "charge_e": 1.6, "volume_Å³": 5.4, "moment_μB": 0.0, "atoms_near": "Si 1.60 0.64 1.95; Si 0.67 -2.52 -0.28; Si -0.56 1.83 1.82; Ta -1.70 0.71 -2.09; W 0.65 -1.03 -2.54; Si -2.66 -0.91 -0.27; W 0.63 -1.89 2.30; W -2.10 -0.22 2.26; Ta 0.98 1.94 -2.23; W 1.36 2.78 0.51; Si -0.95 2.89 -0.80; W -2.78 1.68 0.42; Ta -1.46 -2.44 -1.92; Ta -1.79 -2.79 1.36"}, "at_the_top": {"neighbours": {"Si": {"count": 3, "shortest_Å": 2.5, "mean_Å": 2.69}, "Ta": {"count": 2, "shortest_Å": 2.87, "mean_Å": 2.99}, "W": {"count": 5, "shortest_Å": 2.68, "mean_Å": 3.06}}, "charge_e": 1.58, "volume_Å³": 5.8, "moment_μB": 0.0, "atoms_near": "Si 0.72 0.64 2.30; Si -0.24 -2.59 -0.08; W -0.26 -1.10 -2.43; Ta 0.14 1.97 -2.08; W 0.55 2.74 0.75; Si -1.42 1.73 1.95; Ta -2.46 0.61 -1.81; W -0.21 -1.93 2.50; W 2.79 1.54 -0.47; W 2.23 -0.09 -2.49; Si -1.76 2.81 -0.55; Si -3.46 -0.96 -0.01"}, "moving_most_across_the_top": "the guest", "at_the_end": {"neighbours": {"Si": {"count": 3, "shortest_Å": 2.52, "mean_Å": 2.69}, "Ta": {"count": 1, "shortest_Å": 3.27, "mean_Å": 3.27}, "W": {"count": 9, "shortest_Å": 2.76, "mean_Å": 3.06}}, "charge_e": 1.6, "volume_Å³": 5.5, "moment_μB": 0.0}, "jump_Å": 2.05, "neighbours_left_behind": 6, "other_atoms_that_moved_over_1_Å": [], "band": [[0.0, 0.0], [0.3, 0.06], [0.9, 0.17], [1.1, 0.15], [1.5, 0.05], [1.9, -0.05], [2.0, -0.08]], "moved_with_spin": false, "rise_in_the_cell's_pressure_from_start_to_top_GPa": 0.11, "estimated_change_at_a_relaxed_volume_eV": {"barrier": 0.0}}}], "run_times": ["r²SCAN relaxations and elastic bands in our DFT code, for a hop into a vacancy, 6 runs (99 atoms): 19 to 38 s each on one H100.", "searches for lower electronic states, and single points in r²SCAN, PBEsol and RPBE, in our DFT code, 6 runs (99 to 100 atoms): 38 to 137 s each on one H200.", "a search for paths on the learned potential PET-MAD-S 1.6, 4 runs (99 atoms): 58 to 676 s each on 4 vCPUs (AMD EPYC).", "searches for lower electronic states, and single points in r²SCAN, PBEsol and RPBE, in our DFT code, 9 runs (99 to 100 atoms): 42 to 124 s each on one H100.", "r²SCAN relaxations in our DFT code, of a guest on the host's site, 4 runs (100 atoms): 280 to 504 s each on 8 vCPUs (AMD EPYC 9755, Intel Xeon).", "r²SCAN relaxations and elastic bands in our DFT code, for a hop into a vacancy, 2 runs (99 atoms): 36 to 38 s each on one H200.", "r²SCAN relaxation of an element's crystal in our DFT code, 3 runs (1 to 2 atoms): 7 to 11 s each on 8 vCPUs (AMD EPYC).", "PBEsol relaxation of an element's crystal in our DFT code, 3 runs (1 to 2 atoms): 6 to 8 s each on 8 vCPUs (AMD EPYC).", "RPBE relaxation of an element's crystal in our DFT code, 3 runs (1 to 2 atoms): 7 to 9 s each on 8 vCPUs (AMD EPYC)."]}